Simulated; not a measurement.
{"title": "Br• breaking the Ge–Ge chain bond of (*Ge)(*GeF)GeF₂, on Ge(110), with one F on each top Ge atom (after 1 F₂)", "sort": "a radical's attack on a chain bond", "process": "chemical etching, by neutral molecules or atoms in a vacuum, with no ions, light or solvent", "equation": "(*Ge)(*GeF)GeF₂ + Br(g) → (*Ge)GeBrF₂ + *GeF•", "notation": "A star marks an atom that is bound to the rest of the solid, a dot a dangling bond, and (g) one molecule or atom in the gas.", "surface": "Ge(110), with one F on each top Ge atom. It was made from the H-ended face, with F in place of each H. The surface had already been through (*Ge)(*GeF)₂GeF + F₂(g) → (*Ge)(*GeF)GeF₂ + *GeF₂. Each earlier step gave the lowest such product that a search found, whatever its barrier.", "molecules": ["Br, bromine atom"], "series": [{"series": "A radical breaks one of a surface atom's bonds (the surface: Ge(110), with one F on each top Ge atom; the site: 1; the bond: to *GeF (a chain bond); the atom's end groups: F₂; the atom's bonds to the solid: 2; the atom that the radical attacks: the reacting one; the earlier steps: 1 × F₂)", "what_changes": "the etchant", "here": "Br"}, {"series": "A radical breaks one of a surface atom's bonds (the etchant: Br; the atom's end groups: F₂; the atom's bonds to the solid: 2; the atom that the radical attacks: the reacting one; the earlier steps: 1 × F₂; the kind of bond: one to the solid)", "what_changes": "the surface and its site", "here": "Ge(110), with one F on each top Ge atom; site 1; (*Ge)(*GeF)GeF₂; bond to *GeF (a chain bond)"}, {"series": "A radical breaks one of a surface atom's bonds (the etchant: Br; the surface: Ge(110), with one F on each top Ge atom; the site: 1; the atom's end groups at first: F; the atom that the radical attacks: the reacting one; the kind of bond: one to the solid; the earlier steps' gas: F₂)", "what_changes": "the number of earlier steps on that atom", "here": "1, (*Ge)(*GeF)GeF₂, bond to *GeF (a chain bond)"}], "method": {"slab": "The slab was cut from the bulk crystal, with 5 atomic layers and an H-capped back. The lowest layer and its H are held. For this record DFT relaxed all but the 24 held atoms of the slab's 86 (Ge₆₀H₁₂F₁₄), in a periodic cell of 12.00 by 11.31 Å at 90° (1.36 nm²) that is 25 Å high.", "dft": "Plane-wave PAW DFT, with a cutoff of 570 eV (around which the plane waves fade out), a 2×2 mesh of k-points shifted from Γ by 0.5 and 0.5 of a step, Gaussian smearing of 0.01 eV and a dipole correction. Each gas is one molecule in a box, at the same cutoff. Structures were converged on r²SCAN+rVV10's own forces, to 0.03 eV/Å unless a doubt says otherwise, by our optimiser, in which a learned potential only chooses the next point. Each energy is then a single point with a search for lower electronic states, magnetic ones included. The values in HSE06-D3(BJ), rev-vdW-DF2 and RPBE are such single points on r²SCAN+rVV10's structures, and not those methods' own minima or saddles. RPBE has no dispersion term, so can put a state that dispersion binds, as it does a large adsorbed molecule, far too high.", "search": "Paths were searched with the potential PET-MAD (PET-MAD-S 1.6, learned from r²SCAN without spin), with D3(BJ) added. From 1 choice of reacting atoms it relaxed 80 poses with the bonds half made, tried to climb from 1 of them to saddles, and drove the bonds from 26 other starts, and found 0 paths. One of the lowest paths was then tried in DFT. A lower path, or another reaction altogether, may exist. Any barrier between the gas and the path's start wasn't searched for in DFT. Beside those counts, a second search from 21 new starts, with another learned potential, offered DFT one further path. The path that is given came from it. Paths that begin after some other reaction were refused. That was so for 26 of the first search's tries, so another reaction may come first. The lowest product was also sought by a second search, from new starts.", "zero_point_terms": "They are harmonic, from the vibrations of 9 atoms at and around the reacting bonds, with all the others held.", "warnings": "The optimiser's points go through the program's interface for dynamics, which can warn of a trajectory's energy whenever the search jumps to an unrelated structure. A real change of electronic state at a given structure shows against its single point, and is then listed as a doubt."}, "known_errors": ["For five abstractions of H from silanes and germane by H or Br atoms in the gas, whose measured activation energies are 0.03 to 0.22 eV, r²SCAN+rVV10 and HSE06-D3(BJ) gave no barrier, and CCSD(T) on r²SCAN+rVV10's paths was 67% too low, so all missed our mark. The highest step of one atom's removal didn't predict the measured activation energies of eight whole etches of Si and SiO₂, and missed our mark. Three of those, all by halogens or their atoms, had a stage for which no path to a stable product was found, and the other five were off by 0.8 eV on average (about 80%).", "In a random 44 steps with a whole barrier, a harder search from another seed moved that by a mean 0.04 eV (3%), and lowered no highest saddle by over 0.05 eV, but in two it found only a barrier 0.3 or 0.5 eV (5 or 48%) higher. Of eight with a partial or stray path, it lowered one by 1.05 eV (75% of those barriers' mean). Of 11 with no barrier, it gave a saddle in one. ", "Energies are electronic ones, extrapolated to no smearing, with no zero-point, thermal or entropy terms and no spin–orbit coupling. They hold for this slab and coverage, and the slab's size wasn't varied for this case.", "A surface that earlier steps prepared may not be in its lowest form. ", "An earlier step can leave the site far uphill, by up to 4 eV on diamond and SiC and about 1 eV on H-ended (110) faces of Si and Ge. The next step can relieve that strain, which may then be half or more of its reaction energy."], "doubts": ["Semilocal DFT spreads an unpaired electron too widely, which usually lowers a radical's barriers, and can remove them.", "Spin–orbit coupling is left out. It lowers a free halogen atom more than a bound one, so energies from the gas are too low, slightly for Cl and most for I."], "reacting_bonds": {"mechanism_searched": "The radical binds to the reacting Ge atom, and the bond parts. An attack on the bond's other atom is another step.", "site_and_mechanism": "directly", "bonds_to_form": ["Ge49–Br87"], "bonds_to_break": ["Ge49–Ge57"]}, "outcome": "No barrier was found along this path. DFT followed it downhill to the reacted state. It starts 0.26 eV below the reactants apart, with the gas's nearest atom 3.4 Å from one of the surface's.", "values": [{"quantity": "barrier from the path's start to its end", "definition": "No saddle was found, in r²SCAN+rVV10. The other methods didn't test that.", "eV": {"r²SCAN+rVV10": 0.0}}, {"quantity": "reaction energy", "definition": "The energy of the path's end less that of the reactants apart. It's negative where the step releases energy. The product is the minimum in which this path ends, and may not be the lowest.", "eV": {"r²SCAN+rVV10": -1.53, "HSE06-D3(BJ)": -1.38, "rev-vdW-DF2": -1.52, "RPBE": -0.85}, "agreement": "The slab's 3 methods with dispersion agree on the sign, and span 0.15 eV, or 10% of r²SCAN+rVV10's value. RPBE, without dispersion, has the same sign as r²SCAN+rVV10.", "zero_point_term_to_add_eV": {"r²SCAN+rVV10": 0.01}}], "notes": ["A separate search over sites and conformers found no product of this equation alone that lies more than 0.05 eV below this path's."], "states": {"about": "All of these are r²SCAN+rVV10's, unless a key names another method. An atom's number is its place in the cell, and a bonded neighbour is any atom within about 1.3 times the sum of the covalent radii, which at a saddle can be a mere contact. Energies count from the surface before the step, with any arriving gas far away. Bader's charges are left out where their basins were doubtful, and on a slab with covalent bonds between like atoms, where their signs can mislead. Löwdin's are on another scale, and are too positive by the electrons that their orbitals miss, as their mean shows. Atoms' moments are Hirshfeld's. A slab's gap and edges are those of the whole thin slab at its k-points, surface states and underside included, so they aren't the material's own. Those points omit Γ, so they can overstate even the slab's gap, and serve only to compare states. The dipole is the whole cell's, and is positive where its positive end is on top.", "in_order": [{"state": "the surface before the step", "is": "a minimum", "lengths_Å": {"Ge49–Ge57": 2.46}, "bonded_neighbours_Å": {"Ge49": "F73 1.74, F85 1.75, Ge45 2.43, Ge57 2.46", "Ge57": "F81 1.72, Ge51 2.45, Ge49 2.46, Ge40 2.46"}, "loewdin_charges_e": {"Ge49": 1.02, "Ge57": 0.6, "mean of all atoms": 0.03}, "gap_eV": {"r²SCAN+rVV10": 2.02, "HSE06-D3(BJ)": 2.41}, "band_edges_from_the_vacuum_eV": {"r²SCAN+rVV10": {"highest_filled": -7.6, "lowest_empty": -5.59}, "HSE06-D3(BJ)": {"highest_filled": -7.91, "lowest_empty": -5.49}}, "dipole_e_Å": -1.99}, {"state": "the arriving gas", "is": "an atom of Br", "bonded_neighbours_Å": {"Br87": "none"}, "loewdin_charges_e": {"Br87": 0.01, "mean of all atoms": 0.01}, "moments_muB": {"molecule": 1.0, "Br87": 1.0}}, {"state": "the path's start", "is": "no minimum, but the point from which DFT's free relaxation began, as the potential's search placed it", "energy_eV": -0.26, "lengths_Å": {"Ge49–Br87": 3.98, "Ge49–Ge57": 2.45}}, {"state": "the path's end", "is": "a minimum", "energy_eV": -1.53, "lengths_Å": {"Ge49–Br87": 2.28, "Ge49–Ge57": 3.17}, "bonded_neighbours_Å": {"Ge49": "F85 1.75, F73 1.79, Br87 2.28, Ge45 2.52", "Ge57": "F81 1.74, Ge51 2.45, Ge40 2.47", "Br87": "Ge49 2.28"}, "loewdin_charges_e": {"Ge49": 1.08, "Ge57": 0.59, "Br87": -0.01, "mean of all atoms": 0.03}, "moments_muB": {"cell": 1.0, "Ge57": 0.35}, "gap_eV": {"r²SCAN+rVV10": 0.69, "HSE06-D3(BJ)": 1.04}, "dipole_e_Å": -1.8}]}, "structures": {"about": "Positions in Å of the reacting groups and the atoms that hold them, with the vacuum along +z. The minima and saddles are r²SCAN+rVV10's. The slab is periodic in its plane, so two bonded atoms may be printed a cell apart.", "the path's start": "Ge40 7.98 4.21 13.25; Ge45 6.01 -0.05 13.17; Ge49 6.34 1.02 15.35; Ge51 10.01 1.46 15.26; Ge57 7.99 2.84 15.32; F73 7.22 -0.27 16.10; F81 7.99 4.00 16.60; F85 4.84 0.86 16.21; Br87 7.61 1.65 19.07", "the path's end": "Ge40 7.98 4.24 13.20; Ge45 6.06 -0.09 13.26; Ge49 5.99 0.38 15.73; Ge51 10.00 1.42 15.17; Ge57 7.97 2.79 15.20; F73 6.05 -1.39 15.96; F81 8.19 3.98 16.45; F85 4.27 0.46 16.04; Br87 7.00 1.00 17.69"}, "run_times": ["r²SCAN+rVV10 relaxation, with the learned potential PET-MAD choosing the steps, 6 runs (84 to 87 atoms): 72 to 1,890 s each on 16 vCPUs (AMD EPYC, Intel Xeon).", "r²SCAN+rVV10 single point, with a search for lower electronic states, 8 runs (84 to 87 atoms): 170 to 630 s each on 16 vCPUs (AMD EPYC, Intel Xeon, Intel Xeon 6975P-C).", "search for the lowest product with the learned potential PET-MAD and D3(BJ), 2 runs (86 to 87 atoms): 184 to 244 s each on 16 vCPUs (AMD EPYC).", "r²SCAN+rVV10 relaxation of a molecule in the DFT code, with the learned potential PET-MAD choosing the steps, 2 runs (1 to 2 atoms): 16 to 313 s each on 8 vCPUs (AMD EPYC, AMD EPYC 9755).", "r²SCAN+rVV10 single point of a molecule in the DFT code, with a search for lower electronic states, 2 runs (1 to 2 atoms): 18 to 397 s each on 8 vCPUs (AMD EPYC, AMD EPYC 9755).", "relaxations with the learned potential PET-MAD and D3(BJ) (86 atoms): 174 s on 8 vCPUs (AMD EPYC).", "search for the step's paths with the learned potential PET-MAD and D3(BJ) (87 atoms): 2,452 s on 16 vCPUs (AMD EPYC).", "starts for a second search with the learned potential PET-MAD and D3(BJ) (87 atoms): 140 s on 8 vCPUs (AMD EPYC).", "searches for saddles and their ends with a learned potential, and not DFT (87 atoms): 67 s on one shared H100.", "single points on a second search's paths with the learned potential PET-MAD and D3(BJ) (87 atoms): 46 s on 4 vCPUs (Intel Xeon).", "r²SCAN+rVV10 search for saddles and their ends in the DFT code, with the learned potential PET-MAD choosing the steps (87 atoms): 6,268 s on 16 vCPUs (AMD EPYC).", "first guesses at the step's saddles with the learned potential PET-MAD and D3(BJ) (87 atoms): 133 s on 16 vCPUs (AMD EPYC).", "relaxations with a learned potential, and not DFT (87 atoms): 10 s on one shared H100.", "checks of the proposed structures with the learned potential PET-MAD and D3(BJ) (87 atoms): 23 s on 8 vCPUs (AMD EPYC).", "rev-vdW-DF2 single point of a molecule in the DFT code, with a search for lower electronic states (1 atoms): 193 s on 8 vCPUs (AMD EPYC 9755).", "RPBE single point of a molecule in the DFT code, with a search for lower electronic states (1 atoms): 119 s on 8 vCPUs (Intel Xeon).", "HSE06-D3(BJ) single point of a molecule in the DFT code, with a search for lower electronic states (1 atoms): 175 s on 8 vCPUs (Intel Xeon).", "rev-vdW-DF2 single point, with a search for lower electronic states, 2 runs (86 to 87 atoms): 131 to 352 s each on 16 vCPUs (Intel Xeon).", "RPBE single point, with a search for lower electronic states, 2 runs (86 to 87 atoms): 160 to 226 s each on 16 vCPUs (Intel Xeon).", "HSE06-D3(BJ) single point, with a search for lower electronic states, 2 runs (86 to 87 atoms): 31 to 37 s each on one H100.", "r²SCAN+rVV10 force constants by finite differences in the DFT code, 2 runs (86 to 87 atoms): 1,093 to 2,198 s each on 16 vCPUs (AMD EPYC, Intel Xeon).", "r²SCAN+rVV10 force constants by finite differences in the DFT code (1 atoms): 215 s on 8 vCPUs (AMD EPYC 9755)."]}